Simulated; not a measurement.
{"what": "The passage of one F atom through monolayer h-BN with a single B vacancy whose 3 rim atoms are replaced by O.", "series": ["Non-metal atoms through monolayer h-BN with a single B vacancy whose 3 rim atoms are replaced by O (the atom changes)", "F atoms through openings in monolayer h-BN (the opening changes)"], "method": "Plane-wave PAW DFT in VASP 6.6.1, with Gaussian smearing of 0.01 eV, and a correction of the energy for the cell's dipole. Structures, and every value that names no other method, are from r²SCAN+rVV10 on Γ alone, at its own lattice constant. Structures, paths and vibrations are on quicker settings (450 eV, coarser grids and softer datasets), and the values under energies are single points at 500 eV. At each minimum and top the next lower total moment was tried too. So was the next higher, if the free guest and the empty sheet have that much, if moments were opposed, or if the gap for turning a spin was under 1.2 eV. Where a low-lying state had two or more unpaired electrons on separate atoms, one start with those opposed was tried as well. The values of HSE06+D3(BJ), rev-vdW-DF2, RPBE+D3(0) are single points at those structures, from r²SCAN+rVV10's lowest spin state and any of another total within 0.4 eV, and not their own minima or saddles. D3 is added by the library dftd3, with no three-body term. The periodic cell is neutral, with one guest, and the sheet free-standing, with no substrate or field. Spin is collinear, with no spin–orbit coupling. Energies are static, with no zero-point or thermal terms, except where they say so.", "search": "The learned potential PET-MAD-S 1.6 proposed the structures: it dropped the atom on up to ten spots of each face (or of one, where they're alike) and put it at 16 random places in the sheet, all within 2.3 Å of the defect's middle, and relaxed 6 ways through, of which 1 had its minima relaxed in DFT. The minima and tops given here were then relaxed in r²SCAN+rVV10, with every atom free and the cell fixed, by our own optimiser. A hop's images were roughly relaxed across it, each with a spring to its proposed place, and its saddle was then converged with no spring. A saddle's order was tested only in the guest's own vibrations. The atom was also dropped into the widest channel in r²SCAN+rVV10 itself, and straight over the potential's best landing if that lay within the sheet and no other drop had reached it. The potential disfavours an unbonded atom, so DFT also tried it in the widest straight channel, which promised no lower way. The path is the lowest over all those hops, which may be joined through copies by symmetry. Hops that looked far lower than the highest weren't climbed. No path was tried on which the atom stays behind in place of one of the sheet's, or carries one away, so a lower route may exist.", "lab_check": "This kind missed its only measured barrier: r²SCAN+rVV10 gives 4.2 eV for H through flat graphene, four times the 1.0 eV that one lab infers for it (Sun et al., arXiv:1912.09220), perhaps of another process. H's binding to graphene is within 3% of a value inferred from its lifetime on graphite, and Si's bond in graphene's vacancy within 4% of its imaged length. Six of seven observed sites or moments are right. The exception is H on h-BN, which is seen on B in a thin film, and here rests unbonded. Nothing is checked for the chalcogenides, or for a barrier at a defect.", "known_errors": "The search can miss a lower path or minimum. Two random cases that were searched again, harder and from another seed, gave the same within 1 meV, which is too few to say how often. The cell's size is still untested for atoms. The other functionals are at the main one's lattice constant, so part of their spread is strain. In graphene and h-BN, RPBE gains about 0.8 eV for each Å by which the sheet's bonds lengthen in all, which can be most of a low barrier, and rev-vdW-DF2 a third of that. ", "definitions": "A minimum counts if the guest has pulled none of the sheet's atoms from its place and lies within 3.1 Å of the defect's axis, or else only where no other was found. A landing is the lowest such one that an atom dropped from that side relaxed into, which can lie within the sheet, or any lower one on the paths at over 0.5 Å from the middle on that side, if the way from there has the same top. A barrier is the path's top over that landing, so it leaves out the energy to get away again afterwards. The binding energy is the free atom's and the empty sheet's, less that of the deepest minimum that counts, which needn't lie on the path. A height is over the sheet's middle plane, as that lies about the atom. ", "empty_sheet": {"cell": "O3B35N33", "lattice_constant_A": 2.498, "faces_are_alike": true, "widest_straight_channel_radius_to_the_nuclei_A": 1.54, "buckling_A": 0.01, "cell_moment_muB": 0, "gap_between_the_cells_levels_at_Γ_eV": {"r²SCAN+rVV10": 5.28, "HSE06+D3(BJ)": 5.75}, "about": "It was relaxed from the lowest form that an earlier search, in our DFT code, had found from starts near the plain cut. One whose atoms have hopped to other sites could be lower.", "largest_move_as_the_opening_relaxed_A": 0.1}, "free_atom_moment_muB": {"r²SCAN+rVV10": 1.0, "HSE06+D3(BJ)": 1.0, "rev-vdW-DF2": 1.0, "RPBE+D3(0)": 1.0}, "energies": {"barrier_from_above_eV": {"r²SCAN+rVV10": 1.77, "HSE06+D3(BJ)": 1.55, "rev-vdW-DF2": 1.91, "RPBE+D3(0)": 1.68}, "binding_energy_eV": {"r²SCAN+rVV10": 1.73, "HSE06+D3(BJ)": 1.23, "rev-vdW-DF2": 2.16, "RPBE+D3(0)": 1.88}, "top_over_the_free_atom_eV": {"r²SCAN+rVV10": 0.04, "HSE06+D3(BJ)": 0.32, "rev-vdW-DF2": -0.24, "RPBE+D3(0)": -0.2}, "deepest_minimum_over_half_a_molecule_of_F₂_eV": {"r²SCAN+rVV10": -0.89, "HSE06+D3(BJ)": -0.47, "rev-vdW-DF2": -0.98, "RPBE+D3(0)": -0.9}, "top_over_half_a_molecule_of_F₂_eV": {"r²SCAN+rVV10": 0.88, "HSE06+D3(BJ)": 1.08, "rev-vdW-DF2": 0.93, "RPBE+D3(0)": 0.77}, "deepest_minimum_over_an_adatom_on_the_perfect_sheet_eV": {"r²SCAN+rVV10": -0.11, "HSE06+D3(BJ)": -0.14, "rev-vdW-DF2": -0.08, "RPBE+D3(0)": -0.08}, "top_over_an_adatom_on_the_perfect_sheet_eV": {"r²SCAN+rVV10": 1.67, "HSE06+D3(BJ)": 1.41, "rev-vdW-DF2": 1.84, "RPBE+D3(0)": 1.59}}, "agreement": {"barrier_from_above": "The 4 functionals span 0.36 eV (20% of r²SCAN+rVV10's value), and agree on the sign.", "binding_energy": "The 4 functionals span 0.93 eV (54% of r²SCAN+rVV10's value), and agree on the sign.", "top_over_the_free_atom": "The 4 functionals span 0.56 eV (1400% of r²SCAN+rVV10's value), and differ in sign."}, "the_guest's_vibrations_per_cm": {"about": "Harmonic, and negative where imaginary. The sheet is held still, so the top's lowest, which is taken as the one along the path, can be real. Those under about 100, or 200 for H, are within the noise.", "at_the_landing_from_above": [215, 250, 622], "at_the_top": [202, 305, 751]}, "what_zero_point_energy_would_add_to_the_barrier_eV": 0.0, "rates": {"about": "Passages a second of an atom at the upper landing, by harmonic transition-state theory with no tunnelling: the prefactor times exp(−barrier/kT). The prefactor has only the guest's own vibrations and zero-point energy, with the sheet held still and soft or imaginary modes taken as at least 50 cm⁻¹, so it's rough, by a factor of ten or more. It leaves out getting away on the far side, and the atom's leaving, pairing or etching the sheet by easier ways.", "at_25_C": {"log10_of_the_prefactor_per_s": 12.6, "log10_of_the_rate_per_s": {"r²SCAN+rVV10": -17.3, "HSE06+D3(BJ)": -13.6, "rev-vdW-DF2": -19.7, "RPBE+D3(0)": -15.8}, "spread_in_decades": 6.1}, "at_400_C": {"log10_of_the_prefactor_per_s": 12.6, "log10_of_the_rate_per_s": {"r²SCAN+rVV10": -0.6, "HSE06+D3(BJ)": 1.0, "rev-vdW-DF2": -1.7, "RPBE+D3(0)": 0.0}, "spread_in_decades": 2.7}}, "landing_from_above": {"height_A": 1.79, "nearest_neighbours_A": {"B": [1.42]}, "moment_in_the_guest's_paw_sphere_muB": 0.03, "guest_bader_charge_e": -0.84, "largest_move_of_a_sheet_atom_A": 0.74, "cell_moment_muB": {"r²SCAN+rVV10": 1.0, "HSE06+D3(BJ)": 1.0, "rev-vdW-DF2": 1.0, "RPBE+D3(0)": 1.0}, "gap_between_the_cells_levels_at_Γ_eV": {"r²SCAN+rVV10": 0.2, "HSE06+D3(BJ)": 0.59}}, "top_of_the_path": {"height_A": -1.46, "nearest_neighbours_A": {"B": [1.34]}, "moment_in_the_guest's_paw_sphere_muB": 0.02, "guest_bader_charge_e": -0.83, "largest_move_of_a_sheet_atom_A": 2.33, "sheet_bonds_opened": ["B–O from 1.37 to 3.13 Å"], "cell_moment_muB": {"r²SCAN+rVV10": 1.0, "HSE06+D3(BJ)": 1.0, "rev-vdW-DF2": 1.0, "RPBE+D3(0)": 1.0}, "gap_between_the_cells_levels_at_Γ_eV": {"r²SCAN+rVV10": 1.41, "HSE06+D3(BJ)": 2.49}, "energy_of_deforming_the_sheet_alone_eV": 6.62}, "held_in_the_widest_channel": {"about": "In r²SCAN+rVV10 on the quicker settings, with the atom held at the height at which that is narrowest, and all else roughly relaxed on a spring. It needn't be a minimum or a saddle.", "over_the_free_atom_eV": 4.49}, "path": {"about": "From above to below, in r²SCAN+rVV10 on the quicker settings. Energies count from the landing from above, and the images' include the smearing's entropy. Images are only roughly relaxed, on springs, and can lie a few per cent over a saddle. Of two humps in a hop that mirror each other only one was climbed.", "steps": [{"minimum_eV": 0.0, "height_A": 1.79, "nearest_neighbours_A": {"B": [1.42]}}, {"hop": "climbed", "top_eV": 1.82, "images_height_A": [1.79, 1.75, 1.66, 1.44, 1.08, 0.56, 0.04, -0.5, -1.01, -1.4, -1.46, -1.74, -1.85, -1.79], "images_eV": [0.0, 0.02, 0.14, 0.8, 0.95, 1.21, 1.38, 1.52, 1.7, 1.85, 1.82, 1.77, 0.28, 0.0], "images_cell_moment_muB": [1.0, 1.0, 1.0, 1.0, 1.0, 1.0, 1.0, 1.0, 1.0, 1.0, 1.0, 1.0, 1.0, 1.0]}, {"minimum_eV": 0.0, "height_A": -1.79, "nearest_neighbours_A": {"B": [1.42]}}], "crosses_this_far_from_the_axis_A": 1.5}, "structures": {"about": "Cartesian positions in Å, from r²SCAN+rVV10, of the guest and then of 24 of the sheet's atoms about its way.", "cell": [[14.99, 0.0, 0.0], [-7.495, 12.982, 0.0], [0.0, 0.0, 14.0]], "empty": ["O 1.33 -0.77 0.00", "B -1.22 2.17 0.00", "O 0.00 1.54 0.00", "N -1.25 3.61 0.00", "B 1.27 -2.14 0.00", "N 2.50 -2.89 0.00", "B 2.49 -0.03 0.00", "N 3.75 -0.72 0.00", "B 1.22 2.17 0.00", "N 2.46 1.42 0.00", "B 3.75 -2.17 0.00", "N -3.75 -0.72 0.00", "B -2.50 -4.33 0.00", "N -1.24 -5.04 0.00", "B -3.75 -2.17 0.00", "N -2.50 -2.89 0.00", "B -2.49 -0.03 0.00", "O -1.33 -0.77 0.00", "B -3.72 2.15 0.00", "N -2.46 1.42 0.00", "B 0.00 -4.30 0.00", "N 1.24 -5.04 0.00", "B -1.27 -2.14 0.00", "N 0.00 -2.84 0.00"], "landing_from_above": ["F -1.25 -2.30 2.15", "O 1.33 -0.77 0.02", "B -1.22 2.17 -0.01", "O 0.00 1.54 -0.04", "N -1.25 3.62 -0.03", "B 1.26 -2.14 0.05", "N 2.50 -2.89 -0.03", "B 2.48 -0.03 -0.02", "N 3.75 -0.73 -0.04", "B 1.21 2.17 -0.04", "N 2.46 1.42 -0.03", "B 3.75 -2.17 -0.05", "N -3.75 -0.73 0.06", "B -2.50 -4.33 0.08", "N -1.25 -5.04 0.08", "B -3.75 -2.17 0.06", "N -2.52 -2.90 0.21", "B -2.46 -0.04 0.16", "O -1.35 -0.75 0.40", "B -3.72 2.15 0.00", "N -2.46 1.42 0.03", "B 0.00 -4.29 0.09", "N 1.24 -5.04 0.01", "B -1.26 -2.15 0.74", "N 0.00 -2.84 0.18"], "top_of_the_path": ["F -1.05 -1.77 -2.05", "O 1.33 -0.82 -0.27", "B -1.22 2.18 0.06", "O -0.02 1.52 0.00", "N -1.24 3.61 0.23", "B 1.30 -2.20 -0.20", "N 2.52 -2.92 0.02", "B 2.48 -0.06 -0.12", "N 3.75 -0.75 -0.03", "B 1.21 2.15 0.02", "N 2.45 1.39 -0.04", "B 3.77 -2.19 0.04", "N -3.74 -0.71 -0.45", "B -2.48 -4.35 -0.16", "N -1.23 -5.07 -0.02", "B -3.70 -2.16 -0.42", "N -2.47 -2.93 -0.49", "B -2.68 0.25 -0.79", "O -1.99 0.37 -1.93", "B -3.75 2.18 0.13", "N -2.49 1.48 -0.02", "B 0.03 -4.36 -0.01", "N 1.26 -5.07 0.19", "B -1.16 -2.48 -0.92", "N 0.05 -2.94 -0.30"]}, "run_times": ["r²SCAN+rVV10 relaxations of the perfect sheet's unit in VASP, at eight lattice constants (2 atoms): 412 s on 8 vCPUs (AMD EPYC).", "r²SCAN+rVV10 relaxation in VASP, with any trials of other spin states, 5 runs (71 to 72 atoms): 253 to 7,039 s each on 16 vCPUs (AMD EPYC, Intel Xeon).", "a search for resting places and paths, by the learned potential PET-MAD-S 1.6 (72 atoms): 894 s on 8 vCPUs (AMD EPYC).", "r²SCAN+rVV10 relaxation of one image across its path, in VASP, 13 runs (72 atoms): 1,283 to 4,127 s each on 16 vCPUs (AMD EPYC, Intel Xeon).", "r²SCAN+rVV10 search for a saddle in VASP, with the guest's vibrations and any trials of other spin states there (72 atoms): 4,598 s on 16 vCPUs (AMD EPYC).", "single points in VASP, with any trials of other spin states, by r²SCAN+rVV10, rev-vdW-DF2, RPBE+D3(0), 3 runs (71 to 72 atoms): 409 to 1,219 s each on 16 vCPUs (AMD EPYC).", "single points in VASP, with any trials of other spin states, by r²SCAN+rVV10, HSE06+D3(BJ), 3 runs (71 to 72 atoms): 275 to 1,135 s each on 32 vCPUs (AMD EPYC, Intel Xeon).", "single points in VASP, with any trials of other spin states, by r²SCAN+rVV10 (71 atoms): 3,145 s on 16 vCPUs (Intel Xeon).", "the guest's vibrations by finite differences, in r²SCAN+rVV10, in VASP (72 atoms): 1,458 s on 16 vCPUs (AMD EPYC).", "single points in VASP, with any trials of other spin states, by r²SCAN+rVV10, rev-vdW-DF2, RPBE+D3(0), 2 runs (1 to 2 atoms): 164 to 590 s each on 8 vCPUs (AMD EPYC).", "single points in VASP, with any trials of other spin states, by r²SCAN+rVV10, HSE06+D3(BJ), 2 runs (1 to 2 atoms): 159 to 284 s each on 8 vCPUs (AMD EPYC).", "single points in VASP, with any trials of other spin states, by r²SCAN+rVV10 (1 atoms): 207 s on 8 vCPUs (AMD EPYC).", "r²SCAN+rVV10 relaxation in VASP, with any trials of other spin states (2 atoms): 161 s on 8 vCPUs (Intel Xeon)."]}